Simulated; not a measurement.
{"formula": "RbKCuF6", "space_group": "P312", "property": "orbital make-up of the electronic states", "method": {"name": "r²SCAN, with Löwdin's projections of the states", "program": "our DFT code", "known_error": "In our tests on 61 crystals, our DFT code and VASP agreed within 0.05 eV on a centre and 1 point on a share nine times in ten, but another choice of orbitals often changes a share by 10 to 60% of itself, and typically moves a centre by 0.1 eV, or by 0.3 for an early metal's d and 0.7 for a metal's p."}, "notes": ["Our DFT code projects the states on free atoms' orbitals, made orthogonal by Löwdin's method, and our own script averages over energy, so counts and shares are approximate.", "A shell's centre is the mean energy of the middle 80% of its filled states, over all its element's atoms, and its marks are the means around their 10% and 90% points. Its count includes its share of the bonds, so a formally empty shell has one too.", "What a shell has below the lowest energy that is counted, as in the 2s bands of N, O and F, is left out, so its count can be short.", "Energies are from the valence-band top, and states are counted down to −12 eV, or −17 for Rb 4p and K 3p. A shell may have gaps between its marks, so its centre is a mean and needn't be a level. Weight in a distant band can pull a mark far out, and the centre too.", "The shares of the highest filled and the lowest empty state are means over any states that are degenerate with them. Those within 0.3 eV can differ, since a flatter band nearby can outweigh that state.", "The rest of the states lies in shells that aren't named, such as most elements' outer s, or in no orbital, as between the atoms. Most metals' empty p shells aren't projected on, so their neighbours' counts and shares take in part of that weight.", "These states are calculated without spin–orbit coupling, which would split Rb 4p.", "The remaining notes are on the crystal's structure and ground state.", "r²SCAN can choose the wrong magnetic order, or give one to a crystal that really has none."], "caution": "The crystal's structure or ground state is in some doubt; see the notes after the results.", "values": {"filled_shells": {"Rb 4p": {"electrons_per_atom": 6.0, "centre_eV": -7.45, "lower_mark_eV": -7.5, "upper_mark_eV": -7.3}, "K 3p": {"electrons_per_atom": 6.0, "centre_eV": -9.88, "lower_mark_eV": -10.0, "upper_mark_eV": -9.8}, "Cu 3d": {"electrons_per_atom": 8.5, "centre_eV": -4.26, "lower_mark_eV": -5.7, "upper_mark_eV": -1.3}, "F 2p": {"electrons_per_atom": 5.6, "centre_eV": -1.93, "lower_mark_eV": -4.5, "upper_mark_eV": -0.8}}, "shares_within_0.3_eV_of_the_valence_band_top_percent": {"F 2p": 69, "Cu 3d": 28, "the rest": 2}, "shares_within_0.3_eV_of_the_conduction_band_bottom_percent": {"F 2p": 62, "Cu 3d": 35, "the rest": 3}, "shares_of_the_highest_filled_state_percent": {"F 2p": 70, "Cu 3d": 28, "the rest": 2}, "shares_of_the_lowest_empty_state_percent": {"F 2p": 61, "Cu 3d": 36, "the rest": 3}, "other_spins_edge_below_the_valence_band_top_eV": 0.61, "other_spins_edge_above_the_conduction_band_bottom_eV": 0.55, "top_and_bottom_have_opposite_spins": false}, "structure": {"cell": {"a": 6.108, "c": 5.333}, "sites": [["Rb", "1a", 0, 0, 0], ["K", "1d", "1/3", "2/3", 0.5], ["Cu", "1f", "2/3", "1/3", 0.5], ["F", "6l", 0.4206, 0.0902, 0.6965]], "relaxed_in": "r²SCAN", "starting_structure": "a calculated one from the Alexandria database"}, "ground_state": {"method": "r²SCAN", "program": "our DFT code", "energy_above_hull_meV_per_atom": 83, "magnetic_order": "ferromagnetic", "kind_of_order_is_decided_in_this_method": false}, "notes_on_the_results": {"notes": ["The highest energy at which Rb 4p holds most of the states is −7.38 eV, and the next band begins 1.40 eV above that. The highest energy at which K 3p holds most of the states is −9.78 eV, and the next band begins 2.25 eV above that.", "The remaining notes are on the crystal's structure and ground state.", "The magnetic order is undecided, since the lowest states are too close to rank with confidence.", "A distortion to a lower symmetry strains the crystal by up to 1.1% and shifts atoms by up to 0.07 Å, which is averaged out in the structure that is given.", "Without a U, the gap in r²SCAN of a compound with moments on an open d shell can be several times too narrow."]}, "run_times": {"this_property": ["Our DFT code, r²SCAN single point with density of states (9 atoms, 6×6×6 k-mesh, 11×11×11 k-mesh for the density of states, spin-polarised): 2.0 min on 16 vCPUs (Intel Xeon)."]}}